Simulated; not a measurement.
{"formula": "BiCuOSe", "space_group": "P4/nmm", "property": "the gap and the moments in HISS, a hybrid with two range separations", "method": {"name": "a middle-range hybrid, starting from the crystal as relaxed in r²SCAN", "program": "dft", "run_in": "HISS", "in_general": "HISS has exact exchange only at middle range (Lucero et al., 2012). Spin–orbit coupling and zero-point motion are left out. Allowing for those, in our tests it usually beat HSE06 in main-group semiconductors above 1.5 eV (tetrahedral ones mostly within 0.3), copper and silver halides, and wide-gap ionic crystals, though there it stays too narrow. Narrower gaps were too wide, and transition-metal oxides' by up to 3 eV. The DFT code gives the levels and the moments, and our own scripts find the band edges among them.", "caveats": ["Spin–orbit coupling, which is left out, may narrow or close this gap. In our tests on 266 insulators with bismuth, pooled over methods from PBE and r²SCAN to hybrids and G₀W₀, it took 0.45 eV off the gap in the median, and up to 1.7.", "The authors of HISS fitted its three parameters partly to the band gaps of a small set of solids, and this crystal may have been among them."]}, "notes": ["The DFT code calculated the crystal as relaxed in r²SCAN, with no atom moved, in HISS, which has exact exchange only at middle range, on PBE: at most 36%, where two electrons are 0.8 Å apart, and none where they meet or are far apart."], "values": {"band_gap_by_HISS_in_eV": 1.47, "excess_of_the_least_direct_gap_over_the_band_gap_by_HISS_in_eV": 0.11}, "structure": {"origin_choice": 2, "cell": {"a": 3.916, "c": 9.035}, "sites": [["Bi", "2c", 0.25, 0.25, 0.3612], ["Cu", "2a", 0.75, 0.25, 0], ["O", "2b", 0.75, 0.25, 0.5], ["Se", "2c", 0.25, 0.25, 0.8276]], "relaxed_in": "r²SCAN", "starting_structure": "a calculated one from the Materials Project"}, "notes_on_the_results": {"notes": ["Band gap (HISS): 1.47 eV, indirect, from a point near k = (0.19, 0.17, 0.01) to Z. The least direct gap is 1.58 eV, at Z. Spin–orbit coupling, which is left out, may narrow or close this gap. In our tests on 266 insulators with bismuth, pooled over methods from PBE and r²SCAN to hybrids and G₀W₀, it took 0.45 eV off the gap in the median, and up to 1.7. r²SCAN's own gap is 0.56 eV, and its least direct gap is 0.63 eV. Here k is in the reciprocal axes of the conventional cell."]}, "run_times": {"this_calculation": ["HISS single point with band energies (8 atoms, 147 k-points, bands at 8 k-points): 92 s on 16 vCPUs (AMD EPYC)."]}}